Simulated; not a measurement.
{"formula": "RbP7", "space_group": "Pbcm", "property": "refractive index and optical absorption", "method": {"name": "r²SCAN+rVV10 by independent particles, moved to HSE06's gap, without excitons, local fields, phonons or spin–orbit coupling", "program": "dft", "known_error": "In our tests on 54 crystals with direct gaps over 1.2 eV, it missed the refractive index measured below the gap by 3% on average, while Abbe numbers were about a quarter too high, and absorption near the edge was often only half the measured."}, "notes": ["The onsets share the error of HSE06's gap. In our tests on 150 semiconductors to which it gave 1 to 4 eV, HSE06 missed the measured gap by 0.3 eV on average, and was up to about 1 eV too narrow in ionic ones.", "The remaining notes are on the crystal's structure and ground state.", "The gap in r²SCAN+rVV10 is typically 20 to 30% too narrow, by our tests."], "caution": "Some of these results are doubtful; see the notes after them.", "values": {"refractive_index_at_long_wavelengths": 2.66, "electronic_permittivity": 7.06, "refractive_index_at_589_nm": 2.91, "refractive_index_at_589_nm_by_polarisation": {"along a": 2.78, "along b": 2.85, "along c": 3.08}, "birefringence_at_long_wavelengths": 0.183, "birefringence_at_589_nm": 0.302, "abbe_number": null, "onset_of_direct_absorption_at_1_per_μm_eV": 2.57, "onset_above_band_gap_eV": 0.67, "onset_of_direct_absorption_at_10_per_μm_eV": 3.13, "direct_absorption_at_589_nm_per_μm": 0.034, "efficiency_of_an_ideal_solar_cell_0.5_μm_thick_by_direct_absorption_percent": 9.1}, "structure": {"cell": {"a": 8.824, "b": 9.247, "c": 9.686}, "sites": [["Rb", "4c", 0.2072, 0.25, 0], ["P", "4d", 0.0782, 0.6883, 0.25], ["P", "4d", 0.2469, 0.5225, 0.25], ["P", "4d", 0.4464, 0.6561, 0.25], ["P", "8e", 0.1659, 0.6187, 0.6346], ["P", "8e", 0.4036, 0.6777, 0.5909]], "relaxed_in": "r²SCAN+rVV10", "starting_structure": "a guess, made by putting other elements into another crystal's structure, and relaxing or resizing it with learned potentials"}, "ground_state": {"method": "r²SCAN+rVV10", "program": "dft", "energy_above_hull_meV_per_atom": 0, "magnetic_order": "none"}, "notes_on_the_results": {"notes": ["Every transition is moved up by 0.49 eV, which makes the least direct gap 1.91 eV, as in HSE06. That is also its band gap, to within 0.02 eV.", "The transition across r²SCAN+rVV10's least direct gap, at Γ, is forbidden or nearly so: its Kane energy 2|p|²/m is under 0.01 eV. The first transition at that point whose mean Kane energy is 1 eV or more lies 1.39 eV higher.", "Direct absorption that is under 1 per μm, but can still matter in a thick piece, begins at the least direct gap of 1.91 eV.", "Some polarisation reaches 1 per μm at 2.51 eV, and at 2.68 eV all of them do, a spread of 0.17 eV. By axis, it is first reached at 2.64 eV along a, 2.68 eV along b and 2.51 eV along c.", "Up to 9 eV, the mean ε₂, smoothed by 0.1 eV, has a peak of 12 at 5.7 eV.", "Light of 589 nm lies above the direct gap, so the index there is the real part of a complex one, which we haven't tested and which can change fast with the wavelength. The mean index rises by 0.2771 from 656 to 486 nm, for an Abbe number of 6.9, which doesn't count, since the crystal absorbs at or near those wavelengths.", "Sunlight (AM1.5G) offers 17.0 mA/cm² above the band gap of 1.90 eV, of which a film 500 nm thick on a mirror, with no reflection at its front, absorbs 6.3. With only the radiative loss of a perfect absorber with that gap, a film's efficiency would be 9.1%."]}, "run_times": {"this_property": ["HSE06 single point with band energies (32 atoms, 3×3×3 k-mesh, bands at 8 k-points): 34 s on 32 vCPUs (Intel Xeon).", "r²SCAN+rVV10 single point with independent-particle optics (32 atoms, 36 k-points, 232 bands, k·p interpolation between the k-points): 88 s on 16 vCPUs (Intel Xeon).", "r²SCAN+rVV10 single point with independent-particle optics (32 atoms, 36 k-points, 1 k-point for the optics, 47 empty bands): 27 s on 16 vCPUs (Intel Xeon).", "Together these used 49 vCPU-minutes."]}}